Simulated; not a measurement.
{"formula": "Sc2FePt", "space_group": "P4/mmm", "property": "Bader charges", "method": {"name": "r²SCAN, with Bader's analysis of the density", "program": "our DFT code", "known_error": "In our tests on over 100 crystals, our DFT code's and VASP's mean charges of an element differed by 0.01 e in the median, and by about 0.3 e at most, in perchlorates, where our DFT code's match a calculation with all the electrons."}, "notes": ["A Bader charge is not an oxidation state: in a salt it's usually smaller, and in an alloy it also counts how the atoms share the space.", "Our own script averages the atoms' charges, and gives any maximum of the density on a bond between two like atoms of a non-metal or metalloid to those atoms.", "Electrons between the atoms, as in an electride, count as an atom's unless the density has a maximum there.", "The values leave out spin–orbit coupling.", "The remaining notes are on the crystal's structure and ground state.", "r²SCAN puts the magnetic metals Cr, Fe and Co too low in energy beside many of their compounds, so one that has been made can seem unstable, most of all where that element is among its competing phases.", "r²SCAN can give a metal moments that are too large, or that the real one lacks, and can choose the wrong order."], "structure": {"cell": {"a": 3.231, "c": 6.569}, "sites": [["Sc", "2g", 0, 0, 0.247], ["Fe", "1c", 0.5, 0.5, 0], ["Pt", "1d", 0.5, 0.5, 0.5]], "relaxed_in": "r²SCAN", "starting_structure": "a calculated one from the Alexandria database"}, "values": {"mean_charges_e": {"Sc": 1.51, "Fe": -1.26, "Pt": -1.76}, "mean_basin_volumes_Å3": {"Sc": 10.7, "Fe": 21.5, "Pt": 25.6}}, "ground_state": {"method": "r²SCAN", "program": "our DFT code", "energy_above_hull_meV_per_atom": 141, "magnetic_order": "ferromagnetic"}, "run_times": {"this_property": ["Our DFT code, r²SCAN single point with Bader charges (4 atoms, 3,150 k-points, spin-polarised): 2.4 min on 4 vCPUs (Intel Xeon)."]}}